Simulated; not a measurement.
{"formula": "C11H11N3", "space_group": "C2", "property": "relaxed structure and formation energy", "method": {"name": "r²SCAN+rVV10", "program": "dft", "known_error": "On molecular and organic crystals with hydrogen in our tests, none with a Hubbard U, it put 14 formation energies 0.1 eV per atom below their measured enthalpies, and made volumes 5% too small, on average. Its competing phases and elements may have used any of our builds. Put on one zero, their energies agreed within 0.13 meV per atom in nine of ten, but about one magnetic run in fifty ended in another state."}, "notes": ["The hull is built from a list of measured and predicted phases of these elements, in the same method. Most of those were relaxed by a learned potential and then loosely by DFT, which in a few left the potential's cell as it was.", "The formation energy leaves out zero-point energy, which matters with so much hydrogen, and in our tests those of compounds rich in N–H bonds lay 0.06 to 0.19 eV per atom below their measured enthalpies.", "The cohesive energy is relative to free atoms, and not to free molecules.", "An organic compound can lie far above the hull and still keep, since its bonds change only over high barriers.", "The groups are judged by their atoms' distances, and leave out bonds to metals.", "A label such as C1 counts that element's sites, in the structure's order.", "The formation energy is relative to graphite, H₂ molecules and N₂ molecules.", "Our list of phases has no other structure of this formula, so none was compared.", "In a crystal of molecules, the gap in r²SCAN+rVV10 was typically 35 to 45% narrower than by G₀W₀ in our tests."], "structure": {"cell": {"a": 17.85, "b": 5.444, "c": 11.28, "beta": 124.52}, "sites": [["C", "4c", 0.0813, 0, 0.4228], ["C", "4c", 0.0841, 0.0491, 0.3035], ["C", "4c", 0.0892, 0.4671, 0.7887], ["C", "4c", 0.1202, 0.1626, 0.5376], ["C", "4c", 0.1283, 0.2648, 0.3019], ["C", "4c", 0.1423, 0.6776, 0.831], ["C", "4c", 0.1478, 0.5253, 0.0217], ["C", "4c", 0.1612, 0.484, 0.1572], ["C", "4c", 0.1628, 0.3764, 0.5363], ["C", "4c", 0.167, 0.4255, 0.4193], ["C", "4c", 0.1792, 0.7152, 0.9777], ["H", "4c", 0.0241, 0.7307, 0.1939], ["H", "4c", 0.0479, 0.8341, 0.4235], ["H", "4c", 0.0617, 0.9238, 0.1179], ["H", "4c", 0.0477, 0.3787, 0.6851], ["H", "4c", 0.0626, 0.222, 0.9071], ["H", "4c", 0.1172, 0.1224, 0.6289], ["H", "4c", 0.1527, 0.7902, 0.7628], ["H", "4c", 0.1932, 0.5036, 0.6261], ["H", "4c", 0.2029, 0.6205, 0.2405], ["H", "4c", 0.2004, 0.592, 0.4196], ["H", "4c", 0.2228, 0.8637, 0.045], ["N", "4c", 0.0396, 0.9034, 0.1824], ["N", "4c", 0.0932, 0.3772, 0.9045], ["N", "4c", 0.1238, 0.2989, 0.1758]], "relaxed_in": "r²SCAN+rVV10", "before_relaxation": {"source": "a measured one from the Crystallography Open Database", "space_group": "C2", "cell": {"a": 18.373, "b": 5.489, "c": 11.369, "beta": 124.22}, "sites": [["C", "4c", 0.081, 0, 0.4224], ["C", "4c", 0.0825, 0.0505, 0.3027], ["C", "4c", 0.0903, 0.461, 0.792], ["C", "4c", 0.1214, 0.1589, 0.538], ["C", "4c", 0.127, 0.2604, 0.3024], ["C", "4c", 0.1434, 0.6654, 0.8344], ["C", "4c", 0.1471, 0.5179, 0.023], ["C", "4c", 0.1598, 0.4755, 0.1583], ["C", "4c", 0.1646, 0.3671, 0.5375], ["C", "4c", 0.1675, 0.4166, 0.42], ["C", "4c", 0.1793, 0.702, 0.9805], ["H", "4c", 0.0182, 0.7657, 0.1861], ["H", "4c", 0.0528, 0.8597, 0.4245], ["H", "4c", 0.0553, 0.9147, 0.125], ["H", "4c", 0.0579, 0.394, 0.6998], ["H", "4c", 0.0642, 0.2437, 0.906], ["H", "4c", 0.1194, 0.1243, 0.6196], ["H", "4c", 0.1541, 0.7667, 0.7741], ["H", "4c", 0.1928, 0.4777, 0.619], ["H", "4c", 0.1974, 0.5837, 0.2375], ["H", "4c", 0.1993, 0.5687, 0.4197], ["H", "4c", 0.2181, 0.8287, 0.0386], ["N", "4c", 0.0362, 0.91, 0.1804], ["N", "4c", 0.093, 0.3729, 0.9068], ["N", "4c", 0.1219, 0.2956, 0.1747]]}}, "values": {"formation_energy_eV_per_atom": -0.02, "energy_above_hull_meV_per_atom": 181, "cohesive_energy_eV_per_atom": 5.01, "band_gap_eV": 2.17, "gap_is_direct": false, "least_direct_gap_eV": 2.2, "density_g_per_cm3": 1.36, "volume_Å3_per_atom": 9.03, "magnetic_order": "none", "covalent_groups_of_non_metals_per_formula_unit": {"C11H11N3": 1}, "dimensions_of_bonding": 0, "is_polar": true, "nearest_neighbours_Å": {"H–N": 1.01, "C–H": 1.08, "C–N": 1.29}, "neighbours": {"C1, C4, C6, C9, C10 and C11": "1 H at 1.08 to 1.09 Å and 2 C at 1.39 to 1.41 Å (C–C–C 107 to 121°)", "C2, C5 and C7": "1 N at 1.37 to 1.39 Å and 2 C at 1.39 to 1.42 Å", "C3 and C8": "1 H at 1.08 to 1.09 Å, 1 N at 1.29 to 1.36 Å and 1 C at 1.39 to 1.42 Å (N–C–C 108 to 121°)", "H1": "1 N at 1.01 Å, facing 1 N at 2.59 Å (N–H···N 148°)", "H2, H4, H6, H7, H8, H9, H10 and H11": "1 C at 1.08 to 1.09 Å", "H3": "1 N at 1.01 Å, facing 1 N at 2.79 Å (N–H···N 128°, beyond van der Waals contact), with 1 N to the side at 2.24 Å (N–H···N 103°)", "H5": "1 N at 1.02 Å, facing 1 N at 2.29 Å (N–H···N 157°)", "N1": "2 H at 1.01 Å (116° apart) and 1 C at 1.38 Å", "N2": "1 H at 1.02 Å and 2 C at 1.36 and 1.37 Å (C–N–C 110°)", "N3": "2 C at 1.29 and 1.39 Å (122° apart)"}, "lowest_mixture_of_other_formulas": [{"formula": "NH3", "space_group": "P2_13", "share_of_atoms": 0.48, "formation_energy_eV_per_atom": -0.365, "structure_is_from": "the Materials Project"}, {"formula": "C", "share_of_atoms": 0.42}, {"formula": "CH4", "space_group": "I-43m", "share_of_atoms": 0.1, "formation_energy_eV_per_atom": -0.258, "structure_is_from": "the Materials Project"}], "energy_above_that_mixture_meV_per_atom": 181}, "measured": ["Measured at 122 K: a = 18.373 Å, b = 5.489 Å, c = 11.369 Å and β = 124.22° (Munro et al., New Journal of Chemistry, 2004; COD 7050128). The relaxed volume is 4.7% smaller. In the measured cell, the relaxed fractional coordinates put every atom but H within 0.09 Å of its measured place, and every H within 0.24 Å. A measured place of H is often rough, above all where it was found with X-rays, which hardly see H and put it too near the atom that it is bonded to."], "notes_on_the_results": {"notes": ["DFT reaches this structure both by itself and after a learned potential has taken the relaxation's first steps. No distortion of lower symmetry was looked for, except any that an order of spins or orbitals brings, so the crystal may be unstable against one.", "The strongest bonds, judged by their lengths, form separate C₁₁H₁₁N₃ groups, and the shortest contact between those is H–H at 2.19 Å. Between atoms other than H it is C–N at 3.21 Å.", "No moments survive from a start with parallel spins.", "The band gap is indirect, from Γ to the zone-boundary point k = (1, 0, 0). The least direct gap lies at the zone-boundary point k = (1, 0, 0). Here k is in the reciprocal axes of the conventional cell."]}, "run_times": {"relaxation_and_ground_state": ["The learned potential PET-MAD, first guess at the structure, which DFT may not use (50 atoms): 36 s on 4 vCPUs (AMD EPYC).", "r²SCAN+rVV10 single point, 2 runs (50 atoms, 24 k-points, spin-polarised): 16 s each on 16 vCPUs (AMD EPYC).", "r²SCAN+rVV10 relaxation, 5 runs (50 atoms): from 11 s (24 k-points, 2 steps) to 69 s (108 k-points, 2 steps) on 16 vCPUs, summing to 2.5 min.", "r²SCAN+rVV10 single point with band energies, 3 runs (50 atoms, 24 k-points): from 12 s (bands at 26 k-points) to 29 s (bands at 75 k-points) on 16 vCPUs (AMD EPYC), summing to 59 s.", "Together these used 67 vCPU-minutes."]}}